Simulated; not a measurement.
{"subject": "Diffusion of C as an interstitial along the coincidence interface of B20 CoSi(001) with O-terminated α-quartz SiO2(0001)", "series": ["Interstitials diffusing along the coincidence interface of B20 CoSi(001) with O-terminated α-quartz SiO2(0001), in which the moving element changes", "Diffusion of C as an interstitial along interfaces of CoSi (B20), in which the liner or cap changes"], "method": "Plane-wave PAW r²SCAN, at a cutoff of 540 eV, with no spin–orbit coupling, zero-point energy, tunnelling or entropy. The periodic cell has 281 sites and one defect, 8.8 Å from its images. Its size is fixed, as are the atoms at its second interface, 11.4 Å away. The perfect crystal's cell has 128 sites, and meshes that are about as dense. A learned potential proposed the defect's forms and the hops between them, some of several atoms at once, from 4.5 Å into the CoSi, where heights are negative, to 1.0 Å beyond the interface. The guest wasn't tried on the sites of the SiO2 or inside that, where it may lie lower. An optimiser of ours then relaxed on r²SCAN's forces the forms that might be lowest, and the forms and saddles of the lowest routes, aiming at 0.03 eV/Å, on 3 k-points and with a Gaussian smearing of 0.25 eV. Those runs had no spin. Hops in which atoms pass from site to site in a ring round the cell, or that take an antisite about half its width from the rest of the defect, were left out. Each relaxed hop was traced from end to end, in steps that move no atom by more than about 1 Å, so a short one may have no points but its ends and its top. No frequencies were calculated. Each energy is a single point on 18 k-points, with a search for lower electronic states, extrapolated from a smearing of 0.15 eV. There the program solves a few k-points and interpolates to the rest, and the search's trials take a coarser mesh. The other methods are such single points on r²SCAN's deciding structures, on 18 k-points, scaled to their own volume of CoSi: PBEsol (510 eV, lengths × 1.0007) and RPBE (510 eV, lengths × 1.0174). Lengths, charges and moments are r²SCAN's. A route is a chain of hops that carries C on without end, at least partly along the named direction, and its migration barrier is its highest point over that defect's lowest form. Each migration barrier counts from the lowest state in its own cell, so where the interface binds the mover it can have a higher one than the crystal and still carry more.", "known_errors": "In random cases without a gap, a second search, twice as hard and on another potential, changed the easiest direction's value by 0.03 eV on average (2% of the mean value), and by over 0.1 eV in 4 of 32, and the other direction's by 0.02 eV on average (1% of the mean value), and by over 0.1 eV in 3 of 32. In tests, mostly of metals' grain boundaries, a new search in a cell of about twice the area changed the easiest direction's value by 0.15 eV on average (8% of the mean value), and by over 0.1 eV in 7 of 12, and the other direction's by 0.13 eV on average (6% of the mean value), and by over 0.1 eV in 3 of 11. One ordered boundary or interface at 0 K isn't a real one, which is more disordered and has many routes.", "lab_check": "This sort missed its lab check, of activation energies along wires' interfaces. Differences between liners or caps were off by 0.39 eV, or 128% of their measured size. Real liners and caps are often amorphous, and ours are crystals.", "clean_interface": {"method": "r²SCAN", "surface_cells_of_wire_and_partner": [8, 7], "angle_between_their_shortest_lattice_vectors_deg": 0.0, "wire_strain_percent": 0, "partner_principal_strains_percent": [2.9, 1.8], "wire_thickness_A": 11.4, "partner_thickness_A": 11.0, "wire_atoms_in_a_full_layer": 32, "wire_atoms_added_at_the_interface": 2, "wires_outer_layers": [{"atoms": 34, "spacing_from_the_partners_first_layer_A": 1.99}], "pairs_across_the_interface": {"Co-O": {"shortest_A": 1.89, "within_2.3_A": {"pairs_per_nm2": 2.6, "mean_A": 2.13}}, "Co-Si": {"shortest_A": 3.05}, "Si-O": {"shortest_A": 1.63, "within_2.12_A": {"pairs_per_nm2": 9.1, "mean_A": 1.69}}, "Si-Si": {"shortest_A": 2.9}}, "work_of_parting_one_layer_within_the_wire_J_m2": 3.19, "partner": "Every layer of it has distorted, by 0.24 to 0.76 Å.", "doubts": ["Some of these results are doubtful; see the notes after them."], "found_by": "learned potentials' searches over translations and the number of the wire's formula units, with the lowest forms relaxed in r²SCAN. The orientation and termination were chosen, and the interface was kept sharp.", "antisites": "The clean interface already has Si on a site of the crystal's Co (0.2 Å from the plane) and Co on a site of the crystal's Si (1.7 Å from the plane). Sites here are named by their atoms in the clean cell. So a guest or vacancy in such an atom's place is really on the other sublattice, and its binding includes that antisite's removal, while the other element in its place restores the crystal's order.", "notes_on_the_results": {"doubts": ["It has an electronic state 2.21 eV a cell below the one in which it was relaxed."]}}, "doubts": ["Some of these results are doubtful; see the notes after them."], "in_the_perfect_crystal": [{"defect": "C as an interstitial", "searched": {"PET-MAD": {"starts": 27, "forms": 2, "paths": 31}, "r²SCAN": {"forms": 2, "paths": 2, "further_tops_looked_at": 1}}, "forms": [{"form": "A", "C": {"neighbours_A": {"Si": [1.73, 1.77], "Co": [1.81, 1.95, 2.01]}, "next_atom_beyond_those_A": 2.66, "Voronoi_volume_A3": 7.6, "Bader_charge_e": -2.06}, "over_the_lowest_form_eV": {"r²SCAN": 0.0}}, {"form": "B", "C": {"neighbours_A": {"Co": [1.85, 1.85, 1.85], "Si": [1.91, 1.92, 1.92]}, "next_atom_beyond_those_A": 2.76, "Voronoi_volume_A3": 6.7, "Bader_charge_e": -2.16}, "over_the_lowest_form_eV": {"r²SCAN": 0.07}}], "main_hops": [{"hop": 1, "between_forms": ["B", "A"], "atoms_that_move_A": [["C", 1.52]], "C_at_the_top": {"neighbours_A": {"Si": [1.79, 1.81, 2.07], "Co": [1.92, 2.12, 2.12]}, "next_atom_beyond_those_A": 2.31, "Voronoi_volume_A3": 7.1, "Bader_charge_e": -2.27}, "top_over_its_two_ends_eV": {"r²SCAN": [0.43, 0.49]}, "top_over_the_lowest_form_eV": {"r²SCAN": 0.49}}, {"hop": 2, "between_forms": ["A", "B"], "atoms_that_move_A": [["C", 1.75]], "C_at_the_top": {"neighbours_A": {"Co": [1.74, 1.77], "Si": [1.77]}, "next_atom_beyond_those_A": 2.06, "Voronoi_volume_A3": 7.8, "Bader_charge_e": -1.63}, "top_over_its_two_ends_eV": {"r²SCAN": [0.61, 0.54]}, "top_over_the_lowest_form_eV": {"r²SCAN": 0.61}}], "lowest_route_in_any_direction": {"hops_in_a_repeat": 8, "repeat_A": 4.38, "highest_hop": 2, "migration_barrier_eV": {"r²SCAN": 0.61, "PBEsol": 0.6, "RPBE": 0.5}}}], "at_the_interface": [{"defect": "C as an interstitial", "searched": {"PET-MAD": {"starts": 224, "forms": 139, "paths": 456}, "r²SCAN": {"forms": 36, "paths": 9, "further_tops_looked_at": 26}}, "forms": [{"form": "A", "C": {"height_A": -1.3, "neighbours_A": {"Co": [1.81, 1.81, 1.85, 1.9], "Si": [1.93]}, "next_atom_beyond_those_A": 2.68, "Voronoi_volume_A3": 8.4, "Bader_charge_e": -1.37, "moment_muB": 0.0}, "over_the_lowest_form_eV": {"r²SCAN": 0.0}}], "main_hops": [], "lowest_route_along_[100]": "None was finished.", "lowest_route_along_[010]": "None was finished."}], "no_result": "These searches give no migration barrier along the interface.", "notes_on_the_results": {"doubts": ["For C as an interstitial, at the interface: in r²SCAN, PBEsol and RPBE, the cell without the defect is magnetic, which may be an artefact.", "For C as an interstitial, at the interface: the final single point at its lowest form is magnetic, which lowers it by 1.96 eV in r²SCAN and 0.19 eV in RPBE, and it wasn't relaxed in that state.", "r²SCAN gives CoSi moments here that are probably that functional's error, and which have moved its values at such interfaces by up to about 30%. So the other methods are the better guide."]}, "run_times": ["search for forms and paths on the learned potential PET-MAD (282 atoms): 24,517 s on 16 vCPUs (AMD EPYC).", "r²SCAN relaxations of forms, paths and saddles in the DFT code, 59 runs (282 atoms): 324 to 10,331 s each on 16 vCPUs (AMD EPYC, AMD EPYC 9755, AMD EPYC 9845, Intel Xeon, Intel Xeon 6975P-C, Intel Xeon Platinum 8259CL, Intel Xeon Platinum 8375C, Intel Xeon Platinum 8488C).", "search for forms and paths on the learned potential PET-MAD, 12 runs (129 to 282 atoms): 2 to 9,943 s each on 8 vCPUs (AMD EPYC, Intel Xeon).", "r²SCAN single point, with a search for lower electronic states, in the DFT code, 5 runs (129 to 282 atoms): 37 to 814 s each on one H100.", "PBEsol stresses of the perfect crystal, for its lattice, in the DFT code (8 atoms): 11 s on 16 vCPUs (AMD EPYC).", "PBEsol single point, with a search for lower electronic states, in the DFT code, 2 runs (129 to 282 atoms): 22 to 124 s each on one H100.", "RPBE stresses of the perfect crystal, for its lattice, in the DFT code (8 atoms): 11 s on 16 vCPUs (AMD EPYC).", "RPBE single point, with a search for lower electronic states, in the DFT code, 2 runs (129 to 282 atoms): 23 to 126 s each on one H100.", "r²SCAN single point, with a search for lower electronic states, in the DFT code, 2 runs (128 to 281 atoms): 40 to 598 s each on one H200.", "PBEsol single point, with a search for lower electronic states, in the DFT code, 2 runs (128 to 281 atoms): 23 to 128 s each on one H200.", "RPBE single point, with a search for lower electronic states, in the DFT code, 2 runs (128 to 281 atoms): 27 to 135 s each on one H200.", "r²SCAN relaxations of forms, paths and saddles in the DFT code, 6 runs (129 atoms): 110 to 990 s each on 8 vCPUs (AMD EPYC, Intel Xeon).", "PBEsol single point, with a search for lower electronic states, in the DFT code, 2 runs (129 atoms): 351 to 621 s each on 16 vCPUs (Intel Xeon).", "RPBE single point, with a search for lower electronic states, in the DFT code, 2 runs (129 atoms): 343 to 559 s each on 16 vCPUs (Intel Xeon 6975P-C, Intel Xeon Platinum 8488C)."]}